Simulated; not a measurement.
{"fragment": "CF2C(O)CC(CF3)O", "formula": "C5O2F5", "face": "Ir(211)", "about": "Part of a network of reactions for the thermal atomic layer deposition of Ir on itself. The slab was cut from the crystal at rev-vdW-DF2's lattice (a = 3.859 Å), and is 8.5 Å thick, with its lowest 50% of atoms held. It has (111) terraces three atoms wide, between (100) steps. In rev-vdW-DF2's tests of this slab with Cl, CO and an adatom, a finer k-mesh than the energies' moved an energy of adsorption by up to 0.008 eV (0.4%), a wider cell (where the site was the same) by 0.009 eV (0.5%), and more held layers by 0.02 eV (1.2%), where the percentages are of those energies' mean size.", "method": "Plane-wave PAW DFT. rev-vdW-DF2 made the structures and vibrations, from starts that learned potentials proposed, and r²SCAN+rVV10, optB88-vdW and RPBE are single points on those structures. optB88-vdW is close kin to rev-vdW-DF2, so their agreement shows little, and RPBE has no dispersion, so it binds large fragments too weakly. A star marks what is adsorbed. Each fragment is alone in its cell on a clean face, where a film that grows is crowded and rough. Energies are electronic, with no zero-point energy unless they say so. The slab is Ir120, with its lowest 60 atoms held, in a cell of 1.82 nm² by 25 Å, with a dipole correction. Its k-mesh is 2×2 shifted for structures and 2×2 shifted for energies, which are extrapolated from a Gaussian smearing of 0.2 eV. Each energy had a search for lower electronic states. rev-vdW-DF2's also tested for a magnet, and the other methods have spin only where it found one. Free molecules and solids were relaxed in rev-vdW-DF2 too, in cells and meshes of their own, and each method has one cutoff for them and the slab. Atoms count as bonded within 1.22 times the sum of their covalent radii plus 0.1 Å, and hollows of different stacking aren't told apart. Wavenumbers are with the slab held still, so by the reduced mass the stretch of a bond to one of its atoms is too low, by up to about half where that atom is much the lighter.", "search": "The learned potential PET-MAD relaxed 112 starts, which were made by docking it at random sites. It then tried 96 changes to the lowest. Another learned potential relaxed 144 more starts. DFT relaxed 4 of the proposed structures.", "known_errors": ["Against 9 binding energies of H, O and small molecules on Ru, Rh and Ir, derived from measurements, the mean absolute error was 0.33 eV (29% of the mean size) in rev-vdW-DF2, 0.49 (43%) in r²SCAN+rVV10, 0.33 (29%) in optB88-vdW and 0.29 (25%) in RPBE. In rev-vdW-DF2, all of them were too strong. RPBE's error is mostly that of NH₃ and two alkanes, which it binds too weakly or not at all. In rev-vdW-DF2, 7 differences between them of over 0.2 eV (0.61 on average) were 25% off, and 100% had the right sign. So rev-vdW-DF2 missed our pass mark (0.2 eV and 25%, with differences under 50% off and 85% right in sign). Trends between faces are barely tested. No measured case had a halogen, a precursor or a large ligand, or was on Mo or a compound.", "A random 75 early fragments were searched again, about three times as hard and from another seed. In rev-vdW-DF2 that found a state over 0.1 eV lower (3% of a mean formation energy) in 6 of them, by at most 0.8 eV. The larger ones among them had had about 50 to 65 starts on PET-MAD, where later ones have 112."], "first_starts_that_became_something_else_on_PET-MAD": {"cyclo[C(C(CF3)(O))C(O)CF2]*": 2, "CF2C(O)CC(CF2)O* + F*": 1, "cyclo[C(CF3)CC(O)CF2O]*": 1}, "formation_energy_eV": {"reaction": "2 H2O(g) + 5 CH4(g) + 5 HF(g) → CF2C(O)CC(CF3)O* + 14.5 H2(g)", "rev-vdW-DF2": 8.24, "r²SCAN+rVV10": 8.77, "optB88-vdW": 7.94, "RPBE": 10.86, "range": "2.92 eV, 33% of their mean size (0.83 eV without RPBE)", "signs": "agree"}, "in_rev-vdW-DF2": {"bonded": "C to 1 Ir (×2); O to 1 Ir", "bonds_to_the_slab_Å": {"C3–Ir(s)": [1.96], "O5–Ir(s)": [2.0], "C10–Ir(s)": [2.08]}, "own_bonds_Å": {"O1–C2": 1.22, "C2–C3": 1.49, "C3–C4": 1.39, "C4–O5": 1.3, "C4–C6": 1.53, "C6–F7": 1.35, "C6–F8": 1.36, "C6–F9": 1.35, "C2–C10": 1.55, "C10–F11": 1.36, "C10–F12": 1.38}, "bader_charge_e": -0.82, "bader_charges_e": {"O1": -1.05, "C2": 1.01, "C3": -0.18, "C4": 0.72, "O5": -1.0, "C6": 1.78, "F7": -0.62, "F8": -0.61, "F9": -0.62, "C10": 1.0, "F11": -0.63, "F12": -0.61}, "work_function_eV": {"clean": 5.53, "with_it": 6.01}, "d_band_centre_of_the_bonded_atoms_when_clean_eV": -1.91, "largest_move_of_a_slab_atom_Å": 0.08, "wavenumbers_cm-1": "18 32 44 63 88 110 133 156 190 197 215 249 275 299 362 423 458 499 503 549 585 642 677 696 747 804 876 993 1013 1078 1083 1128 1167 1279 1395 1641", "poses_and_their_eV_above_it_on_the_structures_mesh": [["C to 1 Ir (×2); O to 1 Ir", 0.0], ["O to 1 Ir (×2); C to 2 Ir; C to 1 Ir (×2)", 0.05], ["O to 1 Ir (×2); C to 2 Ir; C to 1 Ir", 0.11], ["O to 1 Ir (×2); C to 2 Ir; C to 1 Ir", 0.16]], "structure_Å": "O1 0.00 0.00 2.16; C2 -1.17 -0.32 2.03; C3 -1.60 -1.72 1.71; C4 -1.16 -2.86 2.36; O5 -1.30 -4.07 1.90; C6 -0.43 -2.84 3.71; F7 -0.75 -1.74 4.42; F8 0.91 -2.84 3.52; F9 -0.75 -3.92 4.45; C10 -2.29 0.74 1.99; F11 -1.82 1.94 2.42; F12 -3.31 0.38 2.85; Ir(s) -2.56 -1.86 0.01; Ir(s) -1.95 -4.53 0.07; Ir(s) -3.08 0.84 0.06"}, "run_times": ["a search for a fragment's poses with the learned potential PET-MAD (132 atoms): 1,934 s on 16 vCPUs (Intel Xeon).", "relaxations with a learned potential, and not DFT (132 atoms): 15 s on one shared H100.", "rev-vdW-DF2 relaxation of a slab, 5 runs (120 to 132 atoms): 117 to 414 s each on 16 vCPUs (AMD EPYC).", "rev-vdW-DF2 single point on a slab, with a search for lower electronic states, 4 runs (120 to 132 atoms): 74 to 877 s each on 16 vCPUs (AMD EPYC, Intel Xeon).", "r²SCAN+rVV10 single point on a slab, with a search for lower electronic states, 2 runs (120 to 132 atoms): 254 to 294 s each on 16 vCPUs (AMD EPYC).", "optB88-vdW single point on a slab, with a search for lower electronic states, 2 runs (120 to 132 atoms): 106 to 121 s each on 16 vCPUs (AMD EPYC).", "RPBE single point on a slab, with a search for lower electronic states, 2 runs (120 to 132 atoms): 81 to 238 s each on 16 vCPUs (AMD EPYC, Intel Xeon).", "rev-vdW-DF2 force constants of an adsorbate by finite differences in the DFT code, 2 runs (132 atoms): 2,134 to 2,493 s each on 16 vCPUs (AMD EPYC, Intel Xeon)."]}